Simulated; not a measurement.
{"material": "W₂B on CdSe(0001)", "family": "metallic compounds on III–V and II–VI semiconductors", "design": {"semiconductor": "CdSe", "face": "(0001)", "contact": "W2B"}, "name": "W₂B on CdSe(0001)", "semiconductor": "CdSe", "semiconductor_face": "(0001)", "contact": "W2B", "contact_structure": "relaxed from COD 1511333", "contact_space_group": "I4/mcm", "spin": "none, so any magnetic order is left out", "terminating_element": null, "segregated_element": null, "method": "Periodic cells of alternating semiconductor and contact, each with two interfaces and its own orientation of the contact, which takes the strain. The learned potential PET-MAD chose each cell's endings and arrangement. Our DFT code then relaxed all but the semiconductor's middle in r²SCAN (PAW, 480 eV). A barrier joins r²SCAN's Fermi level to the bulk's HSE06 band edges through the electrostatic potential in that middle, with spin–orbit coupling in the valence edge. It is the named face's, and the interface energy is the mean of that face's and the opposite one's. The interface energy is against the bulk semiconductor and the strained contact, whose strain energy is the learned potential's, at the chemical potentials given, which are in the middle of any range that is left free, and against the pure element for any added atoms. That with no reservoir has each cell at the potentials that favour it least, of those that the two crystals allow. A relaxation has settled once its forces are under 0.12 eV/Å and the next step promises under 0.03 eV, or once they are under 0.35 eV/Å and two steps have gained under 0.03 eV.", "check_against_measurements": {"summary": "This method failed its comparison with measurements on such contacts. Against 47 published barriers of cleanly laid contacts on III–V crystals, nearly all pure metals and two on an antimony-covered face, it was 0.30 eV off (root mean square), and 0.19 eV too low on average. The difference between two contacts on one crystal was 0.22 eV off, which is worse than the 0.17 eV of predicting none, though the difference between two semiconductors under one metal did beat that. These compounds, the ordered alloys and interface energies are unchecked. So these values are this method's, and aren't known to be a real contact's.", "properties": {}}, "notes": ["on this polar face the barrier is rough, as the potential's slope in the semiconductor's middle is followed in a straight line to the face", "every interface is clean and at 0 K; the search lets the outer 3 to 4 Å of each crystal mix, which for a reactive metal can take up most or all of the contact, as that may be only 11 Å thick", "the search is short and can miss the lowest arrangement, and the barriers have no image lowering or band bending", "the k-mesh is shifted to leave out the zone's centre, so states at a band's very edge aren't sampled; a negative barrier means that the Fermi level lies in the band, and its size is rough", "VASP supplied the band edges' small steps from the k-mesh to the true extrema, and the spin–orbit shift", "the search could add or remove outer atoms, so the element that meets the contact needn't be the one that usually ends this face", "the comparison with measurements above has no II–VI crystal; in a separate one, electron barriers on ZnS, ZnTe and CdTe were nearly 0.4 eV too low"], "caution": "Some of these results are doubtful; see the notes after them.", "electron_barrier_eV": -0.46, "hole_barrier_eV": 1.88, "hse06_band_gap_eV": 1.41, "interface_energy_J_per_m2": 1.83, "interface_energy_with_no_reservoir_J_per_m2": 2.43, "values_are": "means over the cells", "cells_without_a_result": 0, "barrier_standard_error_eV": 0.22, "barrier_standard_error_is": "from these cells' scatter", "chemical_potentials_against_the_elements_eV": {"Cd": -0.76, "Se": -0.76, "W": -0.2, "B": -0.4}, "cells": [{"contact_face": "(100)", "contact_strains_percent": [4.6, 3.4], "area_angstrom2": 114.5, "formula": "B32Cd47Se57W80", "electron_barrier_eV": -0.68, "hole_barrier_eV": 2.1, "interface_energy_J_per_m2": 1.8, "rough_electron_barrier_at_the_opposite_face_eV": 0.41, "depth_of_the_deepest_atom_whose_bonding_differs_from_the_bulks_angstrom": 3.4, "k_mesh": [4, 4, 1], "largest_force_eV_per_angstrom": 0.105, "relaxation_settled": true, "thickest_mixed_layer_angstrom": 0.0, "contact_atoms": 112, "contact_atoms_over_3.6_angstrom_from_the_semiconductors": 75, "structure_from_the_learned_potential": {"lattice_angstrom": [[-2.173, 11.292, 0.0], [-8.692, -7.528, 0.0], [-3.421, -6.087, 39.138]], "species": ["W", "W", "W", "W", "W", "W", "W", "W", "B", "B", "B", "B", "B", "B", "B", "B", "W", "W", "W", "W", "W", "W", "W", "W", "W", "W", "W", "W", "W", "W", "W", "W", "Se", "Se", "Se", "Se", "Se", "Se", "Cd", "Cd", "Cd", "Cd", "Cd", "Se", "Se", "Se", "Se", "Se", "Se", "Se", "Cd", "Cd", "Cd", "Cd", "Cd", "Cd", "Cd", "Se", "Se", "Se", "Se", "Se", "Se", "Se", "Cd", "Cd", "Cd", "Cd", "Cd", "Cd", "Cd", "Se", "Se", "Se", "Se", "Se", "Se", "Se", "Cd", "Cd", "Cd", "Cd", "Cd", "Cd", "Cd", "Se", "Se", "Se", "Se", "Se", "Se", "Se", "Cd", "Cd", "Cd", "Cd", "Cd", "Cd", "Cd", "Se", "Se", "Se", "Se", "Se", "Se", "Se", "Cd", "Cd", "Cd", "Cd", "Cd", "Cd", "Cd", "Se", "Se", "Se", "Se", "Se", "Se", "Se", "Cd", "Cd", "Cd", "Cd", "Cd", "Cd", "Cd", "Se", "Se", "Se", "Se", "Se", "Se", "Se", "Se", "Se", "W", "W", "W", "W", "W", "W", "W", "W", "W", "W", "W", "W", "W", "W", "W", "W", "B", "B", "B", "B", "B", "B", "B", "B", "W", "W", "W", "W", "W", "W", "W", "W", "W", "W", "W", "W", "W", "W", "W", "W", "B", "B", "B", "B", "B", "B", "B", "B", "W", "W", "W", "W", "W", "W", "W", "W", "W", "W", "W", "W", "W", "W", "W", "W", "B", "B", "B", "B", "B", "B", "B", "B", "W", "W", "W", "W", "W", "W", "W", "W"], "cartesian_positions_angstrom": [[-8.266, -1.172, -16.688], [-3.865, 2.591, -16.671], [-4.051, 5.764, -16.61], [-8.367, 2.019, -16.61], [-2.811, 10.102, -16.629], [-7.154, 6.359, -16.625], [-5.147, -1.779, -16.578], [-0.762, 1.982, -16.57], [-6.0, 2.109, -15.856], [-1.738, 5.933, -15.812], [-4.666, 0.547, -15.826], [-7.148, -5.392, -15.77], [-2.847, -1.602, -15.769], [-3.548, 7.988, -15.751], [-7.893, 4.277, -15.746], [-8.997, -3.228, -15.733], [-9.922, 0.648, -14.912], [-2.293, 0.558, -14.838], [-6.857, 0.151, -14.858], [-5.537, 4.315, -14.84], [-2.475, 3.912, -14.785], [-6.7, -3.182, -14.766], [-10.05, 3.863, -14.733], [-5.738, 7.649, -14.713], [-7.5, 2.623, -14.128], [-4.425, -1.011, -14.086], [-8.752, -4.913, -14.092], [-3.293, 6.323, -14.062], [-9.059, -1.735, -13.986], [-7.914, 5.742, -13.971], [-3.609, 9.39, -13.954], [-4.7, 1.863, -13.963], [-2.358, 2.204, -12.815], [-6.779, -1.362, -12.79], [-5.56, 5.876, -12.785], [-2.003, 7.946, -12.459], [-8.696, 3.874, -12.324], [-3.307, -2.36, -12.305], [-0.577, -0.115, -11.952], [-7.102, -4.11, -11.789], [-1.721, 4.831, -11.704], [-5.931, 2.943, -11.614], [-4.558, 0.347, -11.502], [-0.098, 0.009, -9.361], [-2.153, 3.88, -9.31], [-6.52, -3.774, -9.297], [-8.68, 0.01, -9.553], [-6.523, 3.766, -9.237], [-4.27, 7.477, -9.459], [-4.337, -0.019, -9.012], [-8.724, -5.019, -8.412], [-2.105, 6.455, -8.388], [-6.699, -1.202, -8.409], [-8.741, 2.391, -8.455], [-2.121, -1.45, -8.398], [-4.312, 2.582, -8.382], [-6.369, 6.362, -8.43], [-8.692, -5.018, -5.757], [-2.173, 6.273, -5.757], [-6.519, -1.255, -5.757], [-8.692, 2.509, -5.757], [-2.173, -1.255, -5.757], [-4.346, 2.509, -5.757], [-6.519, 6.273, -5.757], [-6.519, -3.764, -4.877], [-8.692, 0.0, -4.877], [-4.346, 0.0, -4.877], [-6.519, 3.764, -4.877], [0.0, 0.0, -4.877], [-2.173, 3.764, -4.877], [-4.346, 7.528, -4.877], [-6.519, -3.764, -2.212], [-8.692, 0.0, -2.212], [-4.346, 0.0, -2.212], [-6.519, 3.764, -2.212], [0.0, 0.0, -2.212], [-2.173, 3.764, -2.212], [-4.346, 7.528, -2.212], [-8.692, -5.018, -1.332], [-2.173, 6.273, -1.332], [-6.519, -1.255, -1.332], [-8.692, 2.509, -1.332], [-2.173, -1.255, -1.332], [-4.346, 2.509, -1.332], [-6.519, 6.273, -1.332], [-8.692, -5.018, 1.332], [-2.173, 6.273, 1.332], [-6.519, -1.255, 1.332], [-8.692, 2.509, 1.332], [-2.173, -1.255, 1.332], [-4.346, 2.509, 1.332], [-6.519, 6.273, 1.332], [-6.519, -3.764, 2.212], [-8.692, 0.0, 2.212], [-4.346, 0.0, 2.212], [-6.519, 3.764, 2.212], [0.0, 0.0, 2.212], [-2.173, 3.764, 2.212], [-4.346, 7.528, 2.212], [-6.519, -3.764, 4.877], [-8.692, 0.0, 4.877], [-4.346, 0.0, 4.877], [-6.519, 3.764, 4.877], [0.0, 0.0, 4.877], [-2.173, 3.764, 4.877], [-4.346, 7.528, 4.877], [-8.692, -5.018, 5.757], [-2.173, 6.273, 5.757], [-6.519, -1.255, 5.757], [-8.692, 2.509, 5.757], [-2.173, -1.255, 5.757], [-4.346, 2.509, 5.757], [-6.519, 6.273, 5.757], [-8.792, -5.024, 8.489], [-2.152, 6.24, 8.394], [-6.392, -1.268, 8.475], [-8.658, 2.512, 8.43], [-2.121, -1.298, 8.481], [-4.431, 2.52, 8.443], [-6.496, 6.376, 8.468], [-4.251, 7.497, 9.349], [-8.571, -0.028, 9.161], [-6.583, -3.793, 9.223], [-4.238, 0.035, 9.298], [-10.824, 3.755, 9.237], [-6.565, 3.85, 9.245], [-2.286, 3.787, 9.301], [-9.565, -0.3, 11.578], [-6.797, 4.791, 11.82], [-3.267, 0.799, 11.86], [-7.374, -3.606, 11.916], [-3.302, 3.95, 11.913], [-10.593, 3.265, 11.947], [-4.007, -2.047, 12.165], [-3.92, 7.325, 12.231], [-6.795, 1.639, 12.26], [-4.815, 5.26, 13.436], [-9.169, 1.503, 13.419], [-1.403, 1.448, 13.485], [-8.709, -1.618, 13.506], [-4.514, 2.23, 13.506], [-3.528, 9.541, 13.545], [-7.9, 6.153, 13.565], [-5.989, -2.225, 13.576], [-6.951, 3.467, 14.166], [-3.712, -0.378, 14.191], [-5.731, 7.708, 14.246], [-2.478, 7.06, 14.321], [-6.797, 0.164, 14.341], [-2.445, 3.928, 14.346], [-8.113, -4.168, 14.374], [-10.09, 3.94, 14.407], [-2.933, 1.667, 15.206], [-1.572, 0.046, 15.223], [-9.078, 0.042, 15.24], [-1.875, 9.196, 15.233], [-6.236, 5.488, 15.242], [-4.813, 3.842, 15.238], [-5.915, -3.658, 15.342], [-7.364, -2.049, 15.384], [-5.265, 1.563, 16.059], [-8.535, 5.339, 16.063], [-4.203, 9.053, 16.066], [-8.377, 2.152, 16.119], [-4.037, 5.902, 16.134], [-9.622, -2.231, 16.092], [-5.146, -1.607, 16.183], [-0.818, 2.109, 16.215], [-3.032, 0.19, 17.041], [-7.39, -3.56, 17.137], [-6.294, 3.981, 17.043], [-1.919, 7.744, 17.065], [-10.747, 3.364, 16.999], [-6.398, 7.173, 17.01], [-3.16, 3.393, 16.989], [-7.498, -0.335, 17.045], [-2.449, 5.497, 17.946], [-6.795, 1.761, 17.932], [-3.533, -2.032, 17.946], [-7.852, -5.838, 17.954], [-4.211, 7.533, 17.936], [-8.582, 3.794, 17.934], [-5.314, 0.042, 17.946], [-0.998, 3.804, 17.962], [-4.758, 5.296, 18.856], [-9.104, 1.546, 18.866], [-5.832, -2.22, 18.878], [-1.502, 1.517, 18.856], [-7.851, 5.893, 18.889], [-3.526, 9.647, 18.884], [-8.968, -1.62, 18.9], [-4.609, 2.144, 18.873], [-5.702, 7.764, 19.772], [-10.057, 3.99, 19.778], [-6.806, 0.248, 19.766], [-2.466, 4.007, 19.77], [-2.607, 7.171, 19.744], [-6.951, 3.405, 19.736], [-3.684, -0.357, 19.732], [-8.026, -4.128, 19.739], [-3.104, 1.851, 20.666], [-7.427, -1.927, 20.68], [-6.325, 5.582, 20.694], [-2.008, 9.36, 20.696], [-4.715, 3.709, 20.677], [-9.057, -0.049, 20.688], [-5.758, -3.854, 20.684], [-1.416, -0.118, 20.679], [-5.323, 1.534, 21.595], [-9.648, -2.222, 21.611], [-8.563, 5.29, 21.618], [-4.23, 9.056, 21.644], [-8.458, 2.11, 21.587], [-4.098, 5.873, 21.579], [-0.845, 2.08, 21.514], [-5.184, -1.663, 21.563]]}, "structure_relaxed_in_r2scan": {"lattice_angstrom": [[-2.173, 11.292, 0.0], [-8.692, -7.528, 0.0], [-3.425, -6.086, 39.108]], "species": ["W", "W", "W", "W", "W", "W", "W", "W", "B", "B", "B", "B", "B", "B", "B", "B", "W", "W", "W", "W", "W", "W", "W", "W", "W", "W", "W", "W", "W", "W", "W", "W", "Se", "Se", "Se", "Se", "Se", "Se", "Cd", "Cd", "Cd", "Cd", "Cd", "Se", "Se", "Se", "Se", "Se", "Se", "Se", "Cd", "Cd", "Cd", "Cd", "Cd", "Cd", "Cd", "Se", "Se", "Se", "Se", "Se", "Se", "Se", "Cd", "Cd", "Cd", "Cd", "Cd", "Cd", "Cd", "Se", "Se", "Se", "Se", "Se", "Se", "Se", "Cd", "Cd", "Cd", "Cd", "Cd", "Cd", "Cd", "Se", "Se", "Se", "Se", "Se", "Se", "Se", "Cd", "Cd", "Cd", "Cd", "Cd", "Cd", "Cd", "Se", "Se", "Se", "Se", "Se", "Se", "Se", "Cd", "Cd", "Cd", "Cd", "Cd", "Cd", "Cd", "Se", "Se", "Se", "Se", "Se", "Se", "Se", "Cd", "Cd", "Cd", "Cd", "Cd", "Cd", "Cd", "Se", "Se", "Se", "Se", "Se", "Se", "Se", "Se", "Se", "W", "W", "W", "W", "W", "W", "W", "W", "W", "W", "W", "W", "W", "W", "W", "W", "B", "B", "B", "B", "B", "B", "B", "B", "W", "W", "W", "W", "W", "W", "W", "W", "W", "W", "W", "W", "W", "W", "W", "W", "B", "B", "B", "B", "B", "B", "B", "B", "W", "W", "W", "W", "W", "W", "W", "W", "W", "W", "W", "W", "W", "W", "W", "W", "B", "B", "B", "B", "B", "B", "B", "B", "W", "W", "W", "W", "W", "W", "W", "W"], "cartesian_positions_angstrom": [[-8.237, -1.174, -16.728], [-3.846, 2.581, -16.668], [-4.064, 5.716, -16.632], [-8.37, 2.025, -16.647], [-2.816, 10.079, -16.649], [-7.133, 6.359, -16.666], [-5.138, -1.797, -16.584], [-0.77, 1.951, -16.63], [-5.99, 2.091, -15.874], [-1.763, 6.004, -15.825], [-4.653, 0.534, -15.85], [-7.131, -5.424, -15.775], [-2.855, -1.561, -15.767], [-3.514, 7.902, -15.749], [-7.893, 4.301, -15.764], [-8.941, -3.27, -15.742], [-9.895, 0.671, -14.943], [-2.209, 0.602, -14.815], [-6.865, 0.13, -14.881], [-5.546, 4.318, -14.877], [-2.446, 3.914, -14.806], [-6.691, -3.191, -14.811], [-10.046, 3.841, -14.767], [-5.74, 7.618, -14.724], [-7.497, 2.613, -14.166], [-4.434, -1.015, -14.111], [-8.765, -4.94, -14.111], [-3.295, 6.292, -14.063], [-9.046, -1.729, -14.031], [-7.91, 5.722, -13.981], [-3.6, 9.375, -13.996], [-4.677, 1.836, -14.006], [-2.352, 2.216, -12.784], [-6.74, -1.404, -12.826], [-5.536, 5.845, -12.795], [-1.97, 7.894, -12.512], [-8.742, 3.824, -12.382], [-3.328, -2.34, -12.338], [-0.652, -0.117, -11.992], [-7.18, -4.132, -11.839], [-1.498, 4.75, -11.71], [-5.929, 2.957, -11.686], [-4.562, 0.36, -11.534], [-0.101, 0.025, -9.377], [-2.156, 3.878, -9.304], [-6.527, -3.77, -9.319], [-8.69, 0.016, -9.515], [-6.529, 3.769, -9.265], [-4.286, 7.483, -9.435], [-4.346, -0.008, -9.02], [-8.723, -5.004, -8.425], [-2.122, 6.444, -8.402], [-6.695, -1.219, -8.423], [-8.751, 2.418, -8.478], [-2.13, -1.429, -8.419], [-4.326, 2.591, -8.394], [-6.4, 6.356, -8.454], [-8.692, -5.018, -5.757], [-2.173, 6.273, -5.757], [-6.519, -1.255, -5.757], [-8.692, 2.509, -5.757], [-2.173, -1.255, -5.757], [-4.346, 2.509, -5.757], [-6.519, 6.273, -5.757], [-6.519, -3.764, -4.877], [-8.692, 0.0, -4.877], [-4.346, 0.0, -4.877], [-6.519, 3.764, -4.877], [0.0, 0.0, -4.877], [-2.173, 3.764, -4.877], [-4.346, 7.528, -4.877], [-6.519, -3.764, -2.212], [-8.692, 0.0, -2.212], [-4.346, 0.0, -2.212], [-6.519, 3.764, -2.212], [0.0, 0.0, -2.212], [-2.173, 3.764, -2.212], [-4.346, 7.528, -2.212], [-8.692, -5.018, -1.332], [-2.173, 6.273, -1.332], [-6.519, -1.255, -1.332], [-8.692, 2.509, -1.332], [-2.173, -1.255, -1.332], [-4.346, 2.509, -1.332], [-6.519, 6.273, -1.332], [-8.692, -5.018, 1.332], [-2.173, 6.273, 1.332], [-6.519, -1.255, 1.332], [-8.692, 2.509, 1.332], [-2.173, -1.255, 1.332], [-4.346, 2.509, 1.332], [-6.519, 6.273, 1.332], [-6.519, -3.764, 2.212], [-8.692, 0.0, 2.212], [-4.346, 0.0, 2.212], [-6.519, 3.764, 2.212], [0.0, 0.0, 2.212], [-2.173, 3.764, 2.212], [-4.346, 7.528, 2.212], [-6.519, -3.764, 4.877], [-8.692, 0.0, 4.877], [-4.346, 0.0, 4.877], [-6.519, 3.764, 4.877], [0.0, 0.0, 4.877], [-2.173, 3.764, 4.877], [-4.346, 7.528, 4.877], [-8.692, -5.018, 5.757], [-2.173, 6.273, 5.757], [-6.519, -1.255, 5.757], [-8.692, 2.509, 5.757], [-2.173, -1.255, 5.757], [-4.346, 2.509, 5.757], [-6.519, 6.273, 5.757], [-8.788, -5.012, 8.473], [-2.152, 6.246, 8.373], [-6.388, -1.285, 8.463], [-8.657, 2.509, 8.419], [-2.116, -1.312, 8.459], [-4.428, 2.512, 8.427], [-6.494, 6.369, 8.447], [-4.252, 7.486, 9.412], [-8.566, -0.034, 9.174], [-6.568, -3.806, 9.289], [-4.237, 0.013, 9.304], [-10.83, 3.757, 9.237], [-6.552, 3.842, 9.263], [-2.287, 3.792, 9.317], [-9.581, -0.273, 11.57], [-6.783, 4.822, 11.825], [-3.294, 0.841, 11.811], [-7.388, -3.656, 11.951], [-3.311, 3.99, 11.935], [-10.657, 3.363, 11.964], [-4.023, -2.014, 12.163], [-3.936, 7.367, 12.224], [-6.79, 1.659, 12.312], [-4.804, 5.309, 13.459], [-9.201, 1.517, 13.44], [-1.427, 1.364, 13.482], [-8.697, -1.608, 13.482], [-4.472, 2.24, 13.512], [-3.497, 9.55, 13.572], [-7.898, 6.133, 13.592], [-6.009, -2.215, 13.565], [-6.94, 3.498, 14.194], [-3.644, -0.373, 14.208], [-5.754, 7.748, 14.311], [-2.498, 7.061, 14.368], [-6.802, 0.139, 14.342], [-2.409, 3.924, 14.349], [-8.126, -4.176, 14.394], [-10.058, 3.974, 14.435], [-2.946, 1.72, 15.23], [-1.516, 0.009, 15.277], [-9.036, 0.012, 15.224], [-1.912, 9.232, 15.248], [-6.249, 5.536, 15.264], [-4.805, 3.856, 15.232], [-5.9, -3.64, 15.34], [-7.367, -2.055, 15.388], [-5.26, 1.544, 16.066], [-8.542, 5.342, 16.094], [-4.234, 9.021, 16.113], [-8.366, 2.161, 16.109], [-4.035, 5.908, 16.145], [-9.629, -2.233, 16.098], [-5.143, -1.591, 16.174], [-0.802, 2.102, 16.217], [-3.029, 0.208, 17.029], [-7.391, -3.565, 17.13], [-6.28, 3.979, 17.029], [-1.901, 7.758, 17.048], [-10.723, 3.364, 17.014], [-6.391, 7.185, 17.025], [-3.156, 3.422, 16.989], [-7.487, -0.342, 17.027], [-2.489, 5.568, 17.929], [-6.834, 1.791, 17.91], [-3.591, -1.98, 17.933], [-7.905, -5.789, 17.948], [-4.152, 7.47, 17.947], [-8.522, 3.739, 17.926], [-5.277, -0.008, 17.937], [-0.955, 3.741, 17.954], [-4.753, 5.287, 18.842], [-9.087, 1.54, 18.858], [-5.837, -2.226, 18.868], [-1.513, 1.498, 18.859], [-7.869, 5.873, 18.891], [-3.552, 9.633, 18.861], [-8.982, -1.648, 18.878], [-4.621, 2.123, 18.84], [-5.716, 7.75, 19.728], [-10.05, 3.988, 19.738], [-6.812, 0.236, 19.744], [-2.462, 3.996, 19.717], [-2.573, 7.181, 19.742], [-6.94, 3.393, 19.719], [-3.658, -0.352, 19.729], [-8.007, -4.124, 19.737], [-3.112, 1.868, 20.626], [-7.436, -1.939, 20.653], [-6.314, 5.572, 20.665], [-2.011, 9.392, 20.662], [-4.698, 3.693, 20.651], [-9.031, -0.064, 20.66], [-5.756, -3.846, 20.66], [-1.38, -0.16, 20.66], [-5.314, 1.547, 21.555], [-9.649, -2.228, 21.586], [-8.543, 5.294, 21.582], [-4.215, 9.039, 21.616], [-8.455, 2.109, 21.58], [-4.096, 5.855, 21.534], [-0.87, 2.043, 21.476], [-5.188, -1.664, 21.545]]}}, {"contact_face": "(101)", "contact_strains_percent": [1.6, -5.0], "area_angstrom2": 98.1, "formula": "B35Cd41Se48W70", "electron_barrier_eV": -0.25, "hole_barrier_eV": 1.66, "interface_energy_J_per_m2": 1.87, "rough_electron_barrier_at_the_opposite_face_eV": 0.34, "k_mesh": [4, 2, 1], "largest_force_eV_per_angstrom": 0.071, "relaxation_settled": true, "thickest_mixed_layer_angstrom": 0.0, "contact_atoms": 105, "contact_atoms_over_3.6_angstrom_from_the_semiconductors": 71, "structure_from_the_learned_potential": {"lattice_angstrom": [[-4.346, -7.528, 0.0], [8.692, -7.528, 0.0], [2.766, -6.429, 39.259]], "species": ["W", "W", "W", "W", "W", "B", "B", "B", "B", "B", "W", "W", "W", "W", "W", "W", "W", "B", "W", "W", "W", "B", "B", "B", "B", "W", "W", "W", "W", "W", "Se", "Se", "Se", "Se", "Se", "Cd", "Cd", "Cd", "Cd", "Cd", "Se", "Se", "Se", "Se", "Se", "Se", "Cd", "Cd", "Cd", "Cd", "Cd", "Cd", "Se", "Se", "Se", "Se", "Se", "Se", "Cd", "Cd", "Cd", "Cd", "Cd", "Cd", "Se", "Se", "Se", "Se", "Se", "Se", "Cd", "Cd", "Cd", "Cd", "Cd", "Cd", "Se", "Se", "Se", "Se", "Se", "Se", "Cd", "Cd", "Cd", "Cd", "Cd", "Cd", "Se", "Se", "Se", "Se", "Se", "Se", "Cd", "Cd", "Cd", "Cd", "Cd", "Cd", "Se", "Se", "Se", "Se", "Se", "Se", "Cd", "Cd", "Cd", "Cd", "Cd", "Cd", "Se", "Se", "Se", "Se", "Se", "Se", "Se", "W", "W", "W", "W", "W", "W", "W", "B", "B", "B", "B", "B", "W", "W", "W", "W", "W", "W", "W", "W", "B", "B", "B", "B", "B", "W", "W", "W", "W", "W", "W", "W", "W", "W", "W", "B", "B", "B", "B", "B", "W", "W", "W", "W", "W", "W", "W", "W", "W", "W", "B", "B", "B", "B", "B", "W", "W", "W", "W", "W", "W", "W", "W", "W", "W", "B", "B", "B", "B", "B", "W", "W", "W", "W", "W"], "cartesian_positions_angstrom": [[0.064, -5.387, -16.621], [0.059, -0.846, -16.608], [0.047, -9.902, -16.612], [4.416, -6.898, -16.602], [4.404, -11.385, -16.582], [4.909, -4.645, -16.239], [0.568, -7.652, -16.232], [0.56, -3.117, -16.183], [4.913, -9.128, -16.14], [4.899, -13.62, -16.122], [2.599, -9.007, -16.035], [-1.761, -7.477, -16.024], [2.587, -4.498, -16.018], [2.576, -13.526, -15.99], [6.937, -10.504, -15.973], [2.038, -6.682, -14.739], [1.967, -11.184, -14.713], [4.061, -12.551, -14.737], [2.037, -2.154, -14.714], [-2.24, -5.145, -14.67], [6.442, -8.241, -14.668], [4.123, -8.058, -14.678], [-0.262, -6.55, -14.646], [-0.224, -2.036, -14.621], [-0.31, -11.033, -14.618], [0.25, -8.794, -14.226], [4.553, -5.722, -14.18], [-4.001, -7.311, -14.186], [0.282, -4.328, -14.162], [4.482, -10.273, -14.12], [2.254, -9.625, -12.632], [4.787, -12.613, -12.623], [-2.114, -8.358, -12.531], [2.577, -5.642, -12.477], [6.123, -9.275, -12.349], [0.038, -6.704, -12.02], [1.604, -12.065, -11.785], [-1.314, -4.05, -11.732], [1.45, -3.237, -11.698], [4.884, -7.12, -11.592], [0.039, -7.436, -9.457], [8.656, -7.581, -9.581], [2.16, -11.421, -9.27], [2.183, -3.619, -9.216], [-2.168, -3.868, -9.235], [4.349, -7.586, -9.107], [4.3, -5.044, -8.381], [-2.251, -8.574, -8.424], [4.33, -12.774, -8.416], [2.093, -8.853, -8.461], [0.065, -4.998, -8.371], [6.668, -8.826, -8.418], [4.346, -5.018, -5.757], [-2.173, -8.782, -5.757], [4.346, -12.546, -5.757], [2.173, -8.782, -5.757], [0.0, -5.018, -5.757], [6.519, -8.782, -5.757], [2.173, -11.292, -4.877], [0.0, -7.528, -4.877], [-2.173, -3.764, -4.877], [4.346, -7.528, -4.877], [2.173, -3.764, -4.877], [0.0, 0.0, -4.877], [2.173, -11.292, -2.212], [0.0, -7.528, -2.212], [-2.173, -3.764, -2.212], [4.346, -7.528, -2.212], [2.173, -3.764, -2.212], [0.0, 0.0, -2.212], [4.346, -5.018, -1.332], [-2.173, -8.782, -1.332], [4.346, -12.546, -1.332], [2.173, -8.782, -1.332], [0.0, -5.018, -1.332], [6.519, -8.782, -1.332], [4.346, -5.018, 1.332], [-2.173, -8.782, 1.332], [4.346, -12.546, 1.332], [2.173, -8.782, 1.332], [0.0, -5.018, 1.332], [6.519, -8.782, 1.332], [2.173, -11.292, 2.212], [0.0, -7.528, 2.212], [-2.173, -3.764, 2.212], [4.346, -7.528, 2.212], [2.173, -3.764, 2.212], [0.0, 0.0, 2.212], [2.173, -11.292, 4.877], [0.0, -7.528, 4.877], [-2.173, -3.764, 4.877], [4.346, -7.528, 4.877], [2.173, -3.764, 4.877], [0.0, 0.0, 4.877], [4.346, -5.018, 5.757], [-2.173, -8.782, 5.757], [4.346, -12.546, 5.757], [2.173, -8.782, 5.757], [0.0, -5.018, 5.757], [6.519, -8.782, 5.757], [4.276, -5.185, 8.427], [-2.025, -8.633, 8.392], [4.108, -12.57, 8.436], [2.13, -8.773, 8.488], [-0.014, -4.918, 8.456], [6.478, -8.798, 8.433], [6.348, -11.358, 8.958], [2.246, -3.665, 9.087], [8.692, -7.575, 9.187], [1.899, -11.254, 9.362], [4.27, -7.642, 9.526], [0.084, -7.37, 9.516], [-3.382, -8.274, 11.644], [2.817, -3.067, 11.674], [1.214, -6.651, 11.901], [5.509, -7.832, 11.901], [5.315, -12.346, 11.915], [-0.604, -3.307, 12.094], [1.72, -11.036, 12.076], [5.881, -10.177, 13.464], [1.573, -4.28, 13.46], [-2.778, -6.935, 13.574], [1.576, -8.671, 13.587], [5.926, -5.671, 13.593], [-0.202, -10.715, 13.912], [-0.116, -1.573, 13.907], [-0.824, -8.387, 13.98], [3.557, -5.396, 13.993], [3.562, -9.876, 14.018], [7.893, -6.818, 14.043], [-0.842, -3.904, 14.045], [4.205, -7.743, 14.097], [-0.16, -6.286, 14.091], [4.15, -12.19, 14.112], [2.091, -1.911, 15.292], [6.51, -7.96, 15.365], [2.129, -6.438, 15.37], [2.11, -10.935, 15.404], [-2.234, -4.907, 15.42], [7.157, -10.26, 15.415], [2.78, -4.239, 15.495], [2.768, -13.279, 15.592], [2.773, -8.76, 15.592], [-1.598, -7.244, 15.595], [0.43, -3.96, 15.902], [4.772, -5.458, 15.943], [0.412, -8.495, 15.943], [4.797, -9.981, 15.962], [-3.923, -6.96, 15.994], [4.096, -7.642, 17.183], [4.087, -12.152, 17.189], [-0.252, -6.136, 17.169], [-0.262, -1.644, 17.155], [-0.273, -10.662, 17.163], [1.754, -7.391, 17.512], [1.745, -11.893, 17.539], [-2.586, -5.87, 17.552], [6.098, -8.869, 17.55], [1.747, -2.862, 17.507], [2.346, -9.692, 17.764], [6.692, -6.674, 17.76], [-2.002, -8.194, 17.746], [-1.988, -3.652, 17.752], [2.342, -5.171, 17.739], [4.653, -14.408, 19.02], [0.31, -3.871, 19.018], [4.643, -5.366, 19.019], [0.3, -8.381, 19.012], [4.648, -9.885, 19.022], [5.208, -7.65, 19.319], [5.218, -12.17, 19.304], [0.87, -6.147, 19.316], [0.867, -1.632, 19.303], [0.857, -10.662, 19.317], [7.231, -8.934, 19.593], [-1.459, -5.924, 19.592], [2.87, -7.428, 19.588], [2.872, -2.915, 19.589], [2.871, -11.942, 19.598], [6.642, -6.618, 20.856], [6.642, -11.135, 20.852], [2.301, -5.111, 20.878], [-2.039, -8.126, 20.863], [2.298, -9.63, 20.873], [4.333, -6.438, 21.064], [4.332, -10.948, 21.078], [-0.014, -4.918, 21.095], [-0.019, -0.403, 21.088], [-0.012, -9.448, 21.083], [4.838, -8.698, 21.442], [4.855, -13.216, 21.431], [0.5, -7.198, 21.448], [0.509, -2.676, 21.441], [4.83, -4.184, 21.463]]}, "structure_relaxed_in_r2scan": {"lattice_angstrom": [[-4.346, -7.528, 0.0], [8.692, -7.528, 0.0], [2.796, -6.402, 39.228]], "species": ["W", "W", "W", "W", "W", "B", "B", "B", "B", "B", "W", "W", "W", "W", "W", "W", "W", "B", "W", "W", "W", "B", "B", "B", "B", "W", "W", "W", "W", "W", "Se", "Se", "Se", "Se", "Se", "Cd", "Cd", "Cd", "Cd", "Cd", "Se", "Se", "Se", "Se", "Se", "Se", "Cd", "Cd", "Cd", "Cd", "Cd", "Cd", "Se", "Se", "Se", "Se", "Se", "Se", "Cd", "Cd", "Cd", "Cd", "Cd", "Cd", "Se", "Se", "Se", "Se", "Se", "Se", "Cd", "Cd", "Cd", "Cd", "Cd", "Cd", "Se", "Se", "Se", "Se", "Se", "Se", "Cd", "Cd", "Cd", "Cd", "Cd", "Cd", "Se", "Se", "Se", "Se", "Se", "Se", "Cd", "Cd", "Cd", "Cd", "Cd", "Cd", "Se", "Se", "Se", "Se", "Se", "Se", "Cd", "Cd", "Cd", "Cd", "Cd", "Cd", "Se", "Se", "Se", "Se", "Se", "Se", "Se", "W", "W", "W", "W", "W", "W", "W", "B", "B", "B", "B", "B", "W", "W", "W", "W", "W", "W", "W", "W", "B", "B", "B", "B", "B", "W", "W", "W", "W", "W", "W", "W", "W", "W", "W", "B", "B", "B", "B", "B", "W", "W", "W", "W", "W", "W", "W", "W", "W", "W", "B", "B", "B", "B", "B", "W", "W", "W", "W", "W", "W", "W", "W", "W", "W", "B", "B", "B", "B", "B", "W", "W", "W", "W", "W"], "cartesian_positions_angstrom": [[0.088, -5.376, -16.605], [0.074, -0.822, -16.598], [0.046, -9.893, -16.587], [4.428, -6.882, -16.607], [4.416, -11.367, -16.556], [4.909, -4.644, -16.248], [0.566, -7.625, -16.205], [0.575, -3.088, -16.163], [4.904, -9.107, -16.108], [4.892, -13.601, -16.082], [2.585, -8.972, -16.017], [-1.753, -7.45, -16.0], [2.596, -4.469, -15.998], [2.576, -13.495, -15.987], [6.945, -10.477, -15.964], [2.064, -6.661, -14.73], [1.894, -11.138, -14.713], [3.959, -12.465, -14.628], [2.054, -2.13, -14.685], [-2.202, -5.124, -14.66], [6.436, -8.208, -14.677], [4.119, -8.009, -14.663], [-0.226, -6.538, -14.626], [-0.205, -2.018, -14.647], [-0.375, -10.984, -14.514], [0.228, -8.78, -14.235], [4.562, -5.716, -14.218], [-4.003, -7.34, -14.172], [0.222, -4.287, -14.186], [4.466, -10.215, -14.126], [2.253, -9.614, -12.618], [4.747, -12.646, -12.693], [-2.157, -8.305, -12.487], [2.644, -5.72, -12.435], [6.17, -9.278, -12.37], [0.032, -6.663, -12.054], [1.669, -12.106, -11.857], [-1.296, -4.052, -11.75], [1.575, -3.288, -11.785], [4.947, -7.122, -11.599], [0.04, -7.457, -9.444], [8.656, -7.572, -9.549], [2.146, -11.426, -9.296], [2.174, -3.63, -9.229], [-2.17, -3.87, -9.245], [4.352, -7.596, -9.1], [4.289, -5.046, -8.392], [-2.236, -8.584, -8.442], [4.321, -12.751, -8.424], [2.097, -8.871, -8.482], [0.062, -5.02, -8.38], [6.661, -8.832, -8.427], [4.346, -5.018, -5.757], [-2.173, -8.782, -5.757], [4.346, -12.546, -5.757], [2.173, -8.782, -5.757], [0.0, -5.018, -5.757], [6.519, -8.782, -5.757], [2.173, -11.292, -4.877], [0.0, -7.528, -4.877], [-2.173, -3.764, -4.877], [4.346, -7.528, -4.877], [2.173, -3.764, -4.877], [0.0, 0.0, -4.877], [2.173, -11.292, -2.212], [0.0, -7.528, -2.212], [-2.173, -3.764, -2.212], [4.346, -7.528, -2.212], [2.173, -3.764, -2.212], [0.0, 0.0, -2.212], [4.346, -5.018, -1.332], [-2.173, -8.782, -1.332], [4.346, -12.546, -1.332], [2.173, -8.782, -1.332], [0.0, -5.018, -1.332], [6.519, -8.782, -1.332], [4.346, -5.018, 1.332], [-2.173, -8.782, 1.332], [4.346, -12.546, 1.332], [2.173, -8.782, 1.332], [0.0, -5.018, 1.332], [6.519, -8.782, 1.332], [2.173, -11.292, 2.212], [0.0, -7.528, 2.212], [-2.173, -3.764, 2.212], [4.346, -7.528, 2.212], [2.173, -3.764, 2.212], [0.0, 0.0, 2.212], [2.173, -11.292, 4.877], [0.0, -7.528, 4.877], [-2.173, -3.764, 4.877], [4.346, -7.528, 4.877], [2.173, -3.764, 4.877], [0.0, 0.0, 4.877], [4.346, -5.018, 5.757], [-2.173, -8.782, 5.757], [4.346, -12.546, 5.757], [2.173, -8.782, 5.757], [0.0, -5.018, 5.757], [6.519, -8.782, 5.757], [4.25, -5.201, 8.405], [-2.062, -8.683, 8.39], [4.09, -12.615, 8.401], [2.115, -8.802, 8.476], [-0.06, -4.946, 8.46], [6.428, -8.893, 8.422], [6.305, -11.423, 9.153], [2.203, -3.721, 9.134], [8.628, -7.631, 9.099], [1.9, -11.299, 9.35], [4.249, -7.647, 9.53], [0.047, -7.418, 9.521], [-3.554, -8.173, 11.644], [2.901, -3.007, 11.664], [1.256, -6.649, 11.845], [5.529, -7.762, 11.864], [5.363, -12.276, 11.842], [-0.554, -3.342, 12.116], [1.805, -11.065, 12.05], [5.926, -10.135, 13.477], [1.638, -4.215, 13.482], [-2.74, -6.943, 13.562], [1.63, -8.637, 13.574], [5.931, -5.634, 13.571], [-0.136, -10.704, 13.898], [-0.073, -1.562, 13.899], [-0.793, -8.331, 13.966], [3.626, -5.382, 13.972], [3.599, -9.825, 13.982], [7.908, -6.738, 14.048], [-0.802, -3.878, 14.052], [4.252, -7.71, 14.064], [-0.094, -6.261, 14.035], [4.192, -12.148, 14.035], [2.154, -1.875, 15.291], [6.55, -7.919, 15.332], [2.179, -6.411, 15.328], [2.172, -10.898, 15.386], [-2.188, -4.896, 15.385], [7.18, -10.227, 15.432], [2.834, -4.202, 15.471], [2.809, -13.225, 15.55], [2.822, -8.728, 15.573], [-1.533, -7.214, 15.56], [0.464, -3.914, 15.894], [4.805, -5.418, 15.938], [0.45, -8.455, 15.919], [4.826, -9.95, 15.935], [-3.879, -6.926, 15.953], [4.141, -7.634, 17.171], [4.126, -12.139, 17.18], [-0.194, -6.123, 17.16], [-0.228, -1.616, 17.137], [-0.216, -10.65, 17.145], [1.805, -7.376, 17.467], [1.795, -11.877, 17.509], [-2.542, -5.856, 17.505], [6.137, -8.863, 17.505], [1.798, -2.843, 17.461], [2.377, -9.663, 17.752], [6.72, -6.646, 17.742], [-1.973, -8.172, 17.727], [-1.964, -3.632, 17.731], [2.362, -5.147, 17.724], [4.694, -14.377, 18.992], [0.347, -3.817, 18.987], [4.679, -5.324, 19.004], [0.341, -8.33, 18.985], [4.688, -9.853, 19.005], [5.233, -7.611, 19.312], [5.243, -12.132, 19.295], [0.883, -6.078, 19.344], [0.891, -1.582, 19.302], [0.873, -10.61, 19.328], [7.254, -8.896, 19.561], [-1.44, -5.89, 19.554], [2.885, -7.366, 19.569], [2.892, -2.865, 19.553], [2.89, -11.9, 19.576], [6.665, -6.583, 20.847], [6.67, -11.103, 20.84], [2.331, -5.056, 20.878], [-2.012, -8.096, 20.874], [2.328, -9.586, 20.866], [4.353, -6.372, 21.058], [4.361, -10.902, 21.054], [0.024, -4.886, 21.041], [-0.008, -0.366, 21.06], [0.007, -9.398, 21.064], [4.842, -8.642, 21.425], [4.857, -13.176, 21.406], [0.508, -7.149, 21.429], [0.509, -2.618, 21.43], [4.842, -4.123, 21.463]]}}], "notes_on_the_results": {"notes": ["in cells 1 and 2 the two interfaces together are rich in the semiconductor's anions, as the search could choose among a face's endings and add atoms; a real contact with fewer to draw on could have another barrier", "at electron barriers under 0.16 eV the Fermi level is inside r²SCAN's own conduction band, whose electrons may hold the barrier up", "the search could add or remove atoms at the chemical potentials given, as if from a reservoir, and the interface energy includes what that gained; had the two crystals been their only source, with pure elements left over, the same cells would give 2.43 J/m², or less if those elements reacted in turn", "the calculated gap is 0.2 to 0.4 eV narrower than the measured one"]}, "run_times": ["structure search with the learned potential PET-MAD, 3 runs (134 to 216 atoms): 796 to 1,468 s each on 16 vCPUs (AMD EPYC).", "r²SCAN relaxation in our DFT code, 2 runs (194 to 216 atoms): 479 to 603 s each on 60 vCPUs (Intel Xeon).", "r²SCAN single point in our DFT code (216 atoms): 2,313 s on 60 vCPUs (Intel Xeon).", "r²SCAN single point in our DFT code (194 atoms): 156 s on 60 vCPUs (AMD EPYC)."]}